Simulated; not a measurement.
{"formula": "Ce2Ge3O9", "space_group": "P-1", "property": "electric field gradients and quadrupole couplings", "method": {"name": "r²SCAN+U (U = 1 eV on Ce)", "program": "dft", "known_error": "In our tests on 74 crystals, none a known magnet or with a U, 83 quadrupole couplings lay typically 10% from the measured ones, but small ones can be far off, and in four salts with nearly degenerate d orbitals Fe's Mössbauer splittings were mostly 1.6 to 3 times too large."}, "notes": ["The gradients are for atoms at rest. Vzz is the tensor's principal value of largest size. A coupling is the size of eQVzz/h, for the isotope's tabulated quadrupole moment Q (Stone, IAEA, INDC(NDS)-0833, 2021). A site's number counts its element's sites in the structure's order.", "Spin–orbit coupling is left out, which can move the gradients at and beside Ce. In our tests it moved some heavy elements' by next to nothing, and Bi's in Bi₂Se₃ by over half.", "The gradients are those of the magnetic state, whose order, uneven filling of the orbitals or slight distortion can give a site a gradient or an asymmetry that the structure's symmetry forbids. Where it makes a site's atoms differ, the largest is given. An NQR line leaves out the hyperfine field of that order, which would split it.", "The remaining notes are on the crystal's structure and ground state.", "In our tests on UO₂, CeO₂ and CeF₃, the gap in r²SCAN+U was about 1 to 3 eV too narrow (against the measured gaps in Chen and Kaltsoyannis, J. Phys. Chem. C 126, 11426, 2022; Lukens et al., Chemical Science, 2023; and Itoh et al., Journal of Luminescence, 2009).", "r²SCAN+U can choose the wrong magnetic order, or give one to a crystal that really has none."], "caution": "Some of these results are doubtful; see the notes after them.", "structure": {"cell": {"a": 5.719, "b": 7.712, "c": 8.765, "alpha": 107.81, "beta": 108.37, "gamma": 91.3}, "sites": [["Ce", "2i", 0.1336, 0.1984, 0.2173], ["Ce", "2i", 0.1869, 0.8156, 0.4147], ["Ge", "2i", 0.2384, 0.5141, 0.0028], ["Ge", "2i", 0.3366, 0.4878, 0.66], ["Ge", "2i", 0.4284, 0.0746, 0.8539], ["O", "2i", 0.0092, 0.6752, 0.0458], ["O", "2i", 0.1232, 0.0127, 0.6966], ["O", "2i", 0.1325, 0.5197, 0.7795], ["O", "2i", 0.1722, 0.291, 0.4999], ["O", "2i", 0.2906, 0.9923, 0.9982], ["O", "2i", 0.3533, 0.5371, 0.2338], ["O", "2i", 0.4031, 0.683, 0.6183], ["O", "2i", 0.4179, 0.9688, 0.3035], ["O", "2i", 0.4672, 0.3273, 0.954]], "relaxed_in": "r²SCAN+U (U = 1 eV on Ce)", "starting_structure": "a calculated one from the Materials Project"}, "values": {"sites": {"Ce1": {"Vzz_1e21_V_per_m2": null}, "Ce2": {"Vzz_1e21_V_per_m2": null}, "Ge1": {"Vzz_1e21_V_per_m2": 3.73, "asymmetry": 0.08, "isotope": "73Ge", "quadrupole_coupling_size_MHz": 17.7, "highest_NQR_line_MHz": 2.95}, "Ge2": {"Vzz_1e21_V_per_m2": -9.36, "asymmetry": 0.12, "isotope": "73Ge", "quadrupole_coupling_size_MHz": 44.4, "highest_NQR_line_MHz": 7.39}, "Ge3": {"Vzz_1e21_V_per_m2": 10.4, "asymmetry": 0.21, "isotope": "73Ge", "quadrupole_coupling_size_MHz": 49.1, "highest_NQR_line_MHz": 8.15}, "O1": {"Vzz_1e21_V_per_m2": -7.48, "asymmetry": 0.79, "Vzz_axis": "at 87° to its shortest bond (to Ge)", "isotope": "17O", "quadrupole_coupling_size_MHz": 4.63, "highest_NQR_line_MHz": 1.27}, "O2": {"Vzz_1e21_V_per_m2": 7.76, "asymmetry": 0.15, "Vzz_axis": "towards a neighbouring Ge", "isotope": "17O", "quadrupole_coupling_size_MHz": 4.8, "highest_NQR_line_MHz": 1.43}, "O3": {"Vzz_1e21_V_per_m2": 7.93, "asymmetry": 0.93, "Vzz_axis": "at 25° to its shortest bond (to Ge)", "isotope": "17O", "quadrupole_coupling_size_MHz": 4.91, "highest_NQR_line_MHz": 1.31}, "O4": {"Vzz_1e21_V_per_m2": 8.1, "asymmetry": 0.16, "Vzz_axis": "towards a neighbouring Ge", "isotope": "17O", "quadrupole_coupling_size_MHz": 5.01, "highest_NQR_line_MHz": 1.5}, "O5": {"Vzz_1e21_V_per_m2": 5.35, "asymmetry": 0.86, "Vzz_axis": "at 34° to its shortest bond (to Ge)", "isotope": "17O", "quadrupole_coupling_size_MHz": 3.31, "highest_NQR_line_MHz": 0.897}, "O6": {"Vzz_1e21_V_per_m2": 8.25, "asymmetry": 0.87, "Vzz_axis": "at 24° to its shortest bond (to Ge)", "isotope": "17O", "quadrupole_coupling_size_MHz": 5.11, "highest_NQR_line_MHz": 1.38}, "O7": {"Vzz_1e21_V_per_m2": 7.96, "asymmetry": 0.18, "Vzz_axis": "towards a neighbouring Ge", "isotope": "17O", "quadrupole_coupling_size_MHz": 4.92, "highest_NQR_line_MHz": 1.47}, "O8": {"Vzz_1e21_V_per_m2": 8.37, "asymmetry": 0.18, "Vzz_axis": "towards a neighbouring Ge", "isotope": "17O", "quadrupole_coupling_size_MHz": 5.18, "highest_NQR_line_MHz": 1.54}, "O9": {"Vzz_1e21_V_per_m2": -11.4, "asymmetry": 0.51, "Vzz_axis": "at 86° to its shortest bond (to Ge)", "isotope": "17O", "quadrupole_coupling_size_MHz": 7.06, "highest_NQR_line_MHz": 2.03}}}, "ground_state": {"method": "r²SCAN+U", "program": "dft", "energy_above_hull_meV_per_atom": 0, "magnetic_order": "ferromagnetic", "kind_of_order_is_decided_in_this_method": false}, "notes_on_the_results": {"notes": ["In 10²¹ V/m², Vzz comes out as −13.6 (asymmetry 0.51) at Ce1 and +18.4 (asymmetry 0.78) at Ce2. That isn't given as a value, since the f shell may be partly filled, and this calculation can't be relied on for which of its orbitals are filled.", "By Löwdin's projections, O6's p orbital along the axis of Vzz holds 1.54 electrons, and the two across it 1.75 each on average; O8's p orbital along the axis of Vzz holds 1.53 electrons, and the two across it 1.73 each on average; O9's p orbital along the axis of Vzz holds 1.87 electrons, and the two across it 1.59 each on average. These counts move charge from anions to cations, so they compare only between sites with like neighbours, and to about 0.03 electron. In our tests such counts followed large changes of a gradient, but not always those of about 10%.", "Where the asymmetry is near 1, Vzz's sign and axis say little.", "The remaining notes are on the crystal's structure and ground state.", "The magnetic order is undecided, since the lowest states are too close to rank with confidence.", "The electrons with a U may settle in several states, and this is the lowest that a search found in this cell."]}, "run_times": {"this_property": ["r²SCAN+U single point with electric field gradients (28 atoms, 120 k-points, spin-polarised): 2.3 min on 16 vCPUs (AMD EPYC).", "r²SCAN+U single point (28 atoms, 120 k-points, spin-polarised): 2.8 min on 16 vCPUs (AMD EPYC).", "Together these used 82 vCPU-minutes."]}}